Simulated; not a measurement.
{"material": "amorphous Ga₂O₃", "defect": "holes trapped by the film itself, singly and as a closed-shell pair", "method": "These results are calculated by density functional theory, in the hybrid HSE06 unless a key names another functional. The film is modelled by 6 periodic cells, with no surface, which were chosen from 8 for a low energy and a wide gap. First the learned potential PET-MAD-S 1.6 quenched them from the melt at about 50 K/ps, with springs to keep hot anions from pairing. r²SCAN then aged each by keeping whichever of over 100 local disturbances lowered it, and r²SCAN+rVV10 relaxed it to zero stress. Plain r²SCAN then relaxed its atoms once more. Each site is one cell, with the deepest trap that was found in it at each charge. A pair can lie elsewhere than a single carrier, or switch several bonds, so U needn't be one trap's. Our plane-wave PAW DFT code relaxed each charge at fixed volume and spin, first in r²SCAN (500 eV) from distorted starts and from the neighbouring charges' structures, and then in HSE06 (450 eV) from the best of those, at the k-point (¼, ¼, ¼), with Γ too for the band edges. Spin–orbit coupling and zero-point motion are left out. Charged cells have Kumagai and Oba's correction, and vertical levels that of Gake et al., both in our own code, with the film's dielectric constants from perturbation theory in r²SCAN, at Γ in one to three of its cells.", "known_error": "In our tests, mostly on vacancies, H and main-group guests in oxides and nitrides, a site's thermodynamic level in HSE06 moved by 0.05 eV in VASP at the same structures (root mean square), by 0.2 in a cell four times as large, and by 0.2 with 60% more starts, which moved a mean of six sites by 0.1. Most hardly moved, and a few by 1 eV or more. Those starts moved HSE06's vertical levels by 0.4 eV, and formation energies in both HSE06 and r²SCAN by 0.2, apart from two sites in Si₃N₄. Where we compared them, HSE06's gaps of such cells lay from about 1.5 eV under measured ones (SiO₂ and AlN) to about 1 over (Nb₂O₅), so whether a level near an edge is in a real film's gap isn't settled.", "check_against_measurements": "In HSE06, eleven vertical levels in amorphous oxides were 0.9 eV from measured absorption, photoemission and detrapping energies (root mean square), which misses our bar of 0.6, though an absorption also has the attraction that these leave out. The error in a change was 1.2 eV, against 2.1 for predicting none. HSE06's thermodynamic levels in two silicate glasses failed against redox potentials in melts: under 80% of pairs were in order, and changes were worse than predicting none. A melt compensates each charge and these cells don't, and the errors follow the defect's charge, by about 1 eV for each unit.", "definitions": "A level is the Fermi level at which two relaxed charges are equal in energy, whatever barrier lies between them. A vertical level keeps the atoms of its first charge, and has no attraction between electron and hole. Each method's edges are its own highest filled and lowest empty levels of the same cell with nothing added. They can be tail states, and they and the film's own traps can lie on the miscoordinated atoms that a fast quench leaves. U is the level at which a charge gains an electron less that at which it loses one. A carrier counts as spread if under about half of it lies in a sphere of 15 atoms' volume. So small a cell can't hold a shallow, hydrogen-like state. A state with no unpaired electron is spin-restricted. Each method has its own state of each charge, which is the lowest that it found, except that one with a spread carrier has to be 0.7 eV lower to count. Charges that weren't tried can be lower, as the film itself can trap further carriers. A bond is any contact within 0.45 Å of the covalent radii's sum that no third atom bridges at over 80°. An atom's spin or share is that in its Voronoi cell.", "charges_tried": ["+2", "+1", "0"], "site": "6 of 6", "the_host_cells_atoms_by_number_of_bonds_in_r2scan": {"Ga": {"4": 22, "5": 18, "6": 2}, "O": {"2": 3, "3": 56, "4": 4}}, "structure_before_relaxing_made_from_the_r2scan_host": {"lattice_angstrom": [[10.767, -0.296, 0.068], [-0.297, 10.896, -0.041], [0.068, -0.041, 10.843]], "positions_angstrom": {"Ga1": [1.14, 9.29, 4.59], "Ga2": [8.13, 7.17, 9.25], "Ga3": [4.79, 4.86, 0.23], "Ga4": [2.76, 0.01, 2.78], "Ga5": [1.93, 0.48, 8.75], "Ga6": [10.46, 2.01, 8.88], "Ga7": [9.62, 10.47, 2.36], "Ga8": [2.63, 6.65, 9.75], "Ga9": [4.43, 1.13, 6.6], "Ga10": [5.37, 4.27, 3.19], "Ga11": [-0.05, 8.77, 7.74], "Ga12": [5.37, 4.88, 6.39], "Ga13": [1.69, 6.55, 6.71], "Ga14": [8.33, 4.07, 7.97], "Ga15": [5.57, 1.28, 2.25], "Ga16": [6.08, 7.31, 3.98], "Ga17": [6.95, 11.04, 4.67], "Ga18": [4.02, 10.32, 0.0], "Ga19": [9.45, 6.31, 5.85], "Ga20": [8.25, 4.19, 0.0], "Ga21": [6.28, 8.05, 6.69], "Ga22": [5.65, 3.15, 8.64], "Ga23": [2.65, 7.14, 3.75], "Ga24": [8.39, 2.48, 2.87], "Ga25": [3.41, 2.12, 11.18], "Ga26": [9.33, 2.96, 5.45], "Ga27": [10.01, 5.32, 2.82], "Ga28": [4.48, 9.49, 4.92], "Ga29": [5.53, 7.92, 10.11], "Ga30": [7.33, 6.42, 1.52], "Ga31": [8.85, 9.33, 5.57], "Ga32": [0.51, 1.8, 3.92], "Ga33": [7.67, 0.89, 7.79], "Ga34": [1.18, 8.7, 1.13], "Ga35": [2.63, 3.78, 7.97], "Ga36": [0.85, 4.3, 10.81], "Ga37": [6.8, 9.46, 1.71], "Ga38": [7.45, 1.35, 10.71], "Ga39": [3.2, 9.1, 7.88], "Ga40": [9.34, 10.01, 10.29], "Ga41": [2.76, 3.79, 5.13], "Ga42": [2.18, 4.18, 2.38], "O43": [0.66, 10.89, 3.37], "O44": [6.39, 8.95, 4.95], "O45": [4.17, 9.08, 9.45], "O46": [4.62, 4.16, 4.86], "O47": [1.85, 3.05, 0.83], "O48": [8.11, 0.2, 9.44], "O49": [8.92, 5.49, 1.32], "O50": [6.5, -0.11, 2.95], "O51": [2.04, 2.83, 3.69], "O52": [9.03, 2.27, 7.66], "O53": [2.38, 5.37, 3.85], "O54": [0.07, 2.28, 5.57], "O55": [6.5, 7.65, 8.47], "O56": [3.31, 2.58, 6.48], "O57": [-0.04, 7.01, 7.15], "O58": [5.67, 0.92, 0.41], "O59": [4.03, 4.42, 1.88], "O60": [1.33, 8.23, 2.96], "O61": [5.92, 6.48, 5.75], "O62": [3.74, 1.43, 2.11], "O63": [6.7, 3.9, 7.17], "O64": [8.67, 10.06, 3.92], "O65": [8.17, 10.5, 0.97], "O66": [7.73, 10.59, 6.42], "O67": [5.39, 0.42, 5.21], "O68": [0.04, 0.58, 9.38], "O69": [8.01, 1.86, 4.66], "O70": [8.22, 2.55, 1.02], "O71": [10.43, 9.47, 0.98], "O72": [10.1, 3.4, 10.07], "O73": [6.35, 2.79, 2.83], "O74": [1.39, 9.46, 8.58], "O75": [2.65, 9.86, 1.26], "O76": [4.5, 3.23, 10.19], "O77": [6.45, 5.7, 3.11], "O78": [9.35, 8.56, 9.07], "O79": [8.32, 7.74, 6.36], "O80": [4.35, 6.46, 10.46], "O81": [1.32, 7.36, -0.02], "O82": [1.92, 4.76, 6.51], "O83": [9.19, 4.58, 6.39], "O84": [7.26, 7.95, 2.61], "O85": [0.71, 5.12, 1.68], "O86": [3.22, 0.03, 7.41], "O87": [4.56, 8.86, 6.66], "O88": [2.82, 10.2, 4.4], "O89": [4.4, 4.49, 7.96], "O90": [2.01, 4.9, 9.48], "O91": [1.53, 2.37, 8.52], "O92": [10.02, 1.42, 2.63], "O93": [5.3, 9.14, 0.75], "O94": [4.32, 7.93, 3.7], "O95": [5.84, 1.42, 7.87], "O96": [7.25, 7.6, 0.01], "O97": [9.37, 3.82, 3.69], "O98": [3.19, 0.66, 10.14], "O99": [7.31, 2.98, 9.57], "O100": [10.65, 9.31, 6.05], "O101": [2.78, 7.21, 8.01], "O102": [6.56, 5.01, 0.49], "O103": [8.53, 5.39, 9.23], "O104": [2.04, 7.79, 5.41], "O105": [9.96, 6.56, 4.15]}}, "gap_in_hse06_ev": 3.7, "gap_in_r2scan_ev": 2.48, "levels": [{"charges": "+2/+1", "above_valence_edge_in_hse06_ev": 1.03, "below_conduction_edge_in_hse06_ev": 2.66, "above_valence_edge_in_r2scan_ev": -0.06}, {"charges": "+1/0", "above_valence_edge_in_hse06_ev": 0.73, "below_conduction_edge_in_hse06_ev": 2.96, "above_valence_edge_in_r2scan_ev": -0.05}, {"charges": "+2/0", "above_valence_edge_in_hse06_ev": 0.88, "below_conduction_edge_in_hse06_ev": 2.81, "above_valence_edge_in_r2scan_ev": -0.05}], "vertical_levels": [{"from_charge": "+1", "to_charge": "0", "above_valence_edge_in_hse06_ev": 2.61, "below_conduction_edge_in_hse06_ev": 1.09}], "u_by_charge_in_hse06_ev": {"+1": -0.3}, "states_in_hse06": [{"charge": "+2", "unpaired_electrons": 0, "carriers": "bound", "lowest_of_the_charges_tried_at_fermi_levels": "below 0.88 eV", "correction_included_in_hse06_ev": 0.71, "new_bonds_between_anions": ["O56–O89 at 1.45 Å"], "trapped_pairs": [{"what": "two holes, in a new bond", "mainly_on": [{"atom": "O56", "bonds": "O at 1.45, Ga at 1.95, Ga at 2.07 Å"}, {"atom": "O89", "bonds": "O at 1.45, Ga at 1.92, Ga at 2.22 Å"}]}], "unpaired_electrons_tried_in_either_method": [0], "starts": {"HSE06": 2, "r²SCAN": 17}, "largest_force_ev_per_angstrom": 0.012, "relaxed_positions_of_atoms_that_moved_over_0.15_angstrom": {"Ga9": [4.57, 0.95, 6.64], "Ga12": [5.52, 4.84, 6.24], "Ga14": [8.22, 4.05, 8.08], "Ga22": [5.66, 2.91, 8.82], "Ga35": [2.26, 3.89, 8.11], "Ga38": [7.55, 1.23, 10.8], "Ga41": [2.75, 3.93, 5.07], "O56": [3.52, 2.57, 6.44], "O63": [6.38, 4.24, 7.68], "O76": [4.42, 3.34, 10.11], "O83": [8.84, 4.57, 6.39], "O89": [4.01, 3.49, 7.45], "O91": [1.42, 2.33, 8.39]}}, {"charge": "+1", "unpaired_electrons": 1, "carriers": "bound", "correction_included_in_hse06_ev": 0.18, "atoms_with_most_spin": [{"atom": "O56", "spin": 0.77, "bonds": "Ga at 1.92, Ga at 2.01, Ga at 2.31 Å"}, {"atom": "O89", "spin": 0.22, "bonds": "Ga at 1.86, Ga at 1.92, Ga at 2.00 Å"}], "other_minima": [{"uncorrected_energy_over_this_in_hse06_ev": 0.32, "unpaired_electrons": 1}, {"uncorrected_energy_over_this_in_hse06_ev": 0.37, "unpaired_electrons": 1}, {"uncorrected_energy_over_this_in_hse06_ev": 0.49, "unpaired_electrons": 1}], "unpaired_electrons_tried_in_either_method": [1], "starts": {"HSE06": 6, "r²SCAN": 8}, "largest_force_ev_per_angstrom": 0.042, "relaxed_positions_of_atoms_that_moved_over_0.15_angstrom": {"Ga35": [2.42, 3.86, 8.03], "O63": [6.64, 4.11, 7.4], "O89": [4.23, 4.08, 7.7]}}, {"charge": "0", "unpaired_electrons": 0, "lowest_of_the_charges_tried_at_fermi_levels": "above 0.88 eV", "unpaired_electrons_tried_in_either_method": [0], "starts": {"HSE06": 2, "r²SCAN": 3}, "largest_force_ev_per_angstrom": 0.028}]}